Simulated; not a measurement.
{"material": "amorphous Si₃₃Se₆₇", "family": "selector and phase-change alloys", "design": {"base": "Se", "second": "Si", "second_percent": 33, "third": null, "third_percent": 0, "fourth": null, "fourth_percent": 0}, "nominal_atomic_percent": {"Se": 67.0, "Si": 33.0}, "method": "One cell of this glass, which learned potentials quenched from the melt and DFT then relaxed. One cell's values scatter about the glass's. The melts were cooled under a load, which was chosen to bring six trial glasses near their measured densities. So fast a quench leaves more disorder than a real glass has, and the composition may really crystallise or unmix. VASP then calculated the cells in r²SCAN+rVV10 at one k-point, without spin. A cell counts as relaxed if no force is over 0.15 eV/Å. A learned potential proposes how the ions follow a strain or a field, and directions in which it slides are pinned. That can leave one cell's modulus a fifth too high. The moduli are Voigt's averages, an upper bound. Neighbours are counted within 0.4 Å of the sum of their covalent radii but not across four-membered rings, and their means are over the atoms. The mean bond length averages each kind of bond's median. The formation energy is from the elements' crystals and molecules, whose runs had their own cutoff and k-meshes, with no correction. The electrons' responses are plain r²SCAN's. The spectrum is of independent electrons on a finer mesh, with the empty bands raised by HSE06's shift. Tauc's line is fitted where α is 100,000 to 400,000 per cm. The index is at 1550 nm, from that spectrum alone. The index leaves out the defects' absorption, below the Tauc gap or under 0.25 eV in r²SCAN. A nearly gapless cell's index can be a fifth from the others'.", "check_against_measurements": {"summary": "Against measurements on chalcogenide films and glasses, this method's mean error, and its root-mean-square error in a change, were: density 3% low and 4% (32 cases, and 1 with no value); Young's modulus 14% low and 20% (32 cases); index 7% high and 11% (18 cases); dielectric constant κ 4% high and 24% (8 cases, and 2 with no value); Tauc gap 22% low and 29% (27 cases). Over amorphous materials of all sorts, they were 1% high and 2% for 50 bond lengths, and 1% high and 13% for 53 coordination numbers. Between like materials the Tauc gap did no better than predicting no change. There were too few cases to judge dielectric constant κ. No formation energy or thermal conductivity was compared.", "properties": {"density": {"bar": "met", "least_change_taken_as_resolved": "10%"}, "Young's modulus": {"bar": "missed, with an error in a change of 20%, against a bar of 13% and 44% for predicting no change", "least_change_taken_as_resolved": "22%"}, "refractive index": {"bar": "missed, with an error in a change of 11%, against a bar of 3.5% and 22% for predicting no change", "least_change_taken_as_resolved": "13%"}, "mean bond length": {"bar": "missed, with an error in a change of 2.7% among films, against a bar of 2% and 22% for predicting no change", "least_change_taken_as_resolved": "4%"}, "mean coordination number": {"bar": "missed, with an error in a change of 13% (15% among films), against a bar of 10% and 69% for predicting no change", "least_change_taken_as_resolved": "17%"}}, "failed": {"Tauc gap, between like materials": "an error in a change of 29%, against a bar of 9% and 24% for predicting no change"}}, "atoms_in_the_cell": {"Se": 67, "Si": 33}, "density_g_per_cm3": 3.311, "youngs_modulus_gpa": 12.729, "mean_coordination": 2.66, "mean_bond_length_angstrom": 2.292, "formation_energy_ev_per_atom": -0.385, "static_dielectric_constant": 6.453, "refractive_index": 2.127, "tauc_gap_ev": 2.521, "bulk_modulus_gpa": 11.542, "shear_modulus_gpa": 4.835, "electronic_dielectric_constant": 4.655, "hse06_gap_between_levels_at_gamma_ev": 1.434, "failures": [], "structure_from_the_learned_potential": {"cubic_cell_side_angstrom": 14.618, "positions_angstrom": {"Se": [[5.182, 2.166, 13.766], [11.202, 12.755, 12.746], [10.888, 14.087, 4.777], [7.623, 12.675, 2.829], [10.107, 1.76, 11.917], [1.252, 3.932, 7.768], [7.044, 3.461, 2.179], [13.773, 10.134, 12.727], [3.425, 4.372, 5.032], [2.706, 8.779, 11.373], [12.993, 2.979, 6.065], [7.239, 6.741, 4.685], [7.59, 11.831, 13.808], [4.645, 10.863, 3.236], [8.218, 3.988, 6.976], [5.002, 3.708, 8.498], [0.875, 14.068, 12.886], [2.552, 9.708, 0.593], [4.543, 0.062, 3.459], [14.184, 4.239, 4.423], [13.043, 14.394, 3.804], [10.972, 9.291, 10.037], [7.658, 0.443, 5.608], [9.324, 0.26, 0.672], [6.16, 11.909, 6.029], [10.224, 4.552, 0.355], [13.838, 7.44, 10.499], [7.692, 8.694, 12.161], [12.679, 1.274, 14.246], [3.59, 6.867, 7.946], [1.546, 9.915, 4.507], [8.141, 13.741, 10.758], [2.302, 0.767, 9.962], [10.596, 11.327, 1.512], [1.525, 1.211, 5.124], [9.284, 5.337, 11.112], [1.453, 6.665, 2.62], [13.692, 9.108, 1.789], [11.201, 7.782, 13.553], [9.084, 10.301, 4.989], [5.408, 5.918, 11.391], [13.653, 14.233, 7.384], [1.809, 1.419, 1.157], [3.903, 12.283, 11.535], [12.602, 9.581, 5.645], [10.462, 1.496, 7.968], [4.19, 10.298, 8.438], [13.665, 7.441, 5.333], [1.356, 12.844, 2.341], [13.573, 1.814, 10.577], [10.591, 7.85, 2.983], [12.588, 4.686, 12.397], [7.223, 7.0, 8.66], [0.788, 6.842, 13.675], [2.398, 12.769, 6.332], [1.555, 3.318, 12.708], [10.303, 7.003, 6.776], [6.724, 5.857, 14.306], [7.859, 10.509, 8.935], [5.19, 14.159, 8.489], [10.294, 4.686, 3.883], [7.548, 8.955, 1.686], [3.497, 4.67, 0.872], [10.118, 2.259, 4.114], [4.508, 13.198, 0.312], [10.78, 12.349, 8.171], [0.879, 11.818, 9.787]], "Si": [[4.263, 12.358, 7.313], [10.598, 5.646, 12.978], [10.767, 0.265, 13.516], [5.625, 4.003, 0.459], [13.946, 0.941, 5.555], [8.992, 10.079, 10.871], [1.409, 3.459, 5.545], [0.915, 1.369, 11.659], [8.326, 7.057, 2.721], [12.239, 2.444, 12.324], [7.485, 6.779, 10.926], [0.958, 8.124, 0.905], [9.322, 9.904, 2.746], [1.996, 13.381, 11.021], [11.407, 14.224, 7.08], [3.064, 14.25, 1.764], [9.003, 5.543, 5.541], [0.232, 8.308, 3.597], [2.454, 10.844, 2.613], [8.576, 12.681, 8.776], [7.01, 13.598, 7.276], [5.274, 5.891, 9.118], [3.043, 2.74, 14.363], [5.369, 12.843, 2.4], [9.086, 12.146, 12.075], [10.608, 8.635, 5.246], [0.563, 8.455, 12.045], [8.813, 12.68, 0.892], [3.334, 4.695, 7.305], [9.157, 2.06, 6.178], [2.85, 10.762, 10.192], [8.23, 5.195, 1.271], [12.328, 8.63, 11.738]]}}, "structure_relaxed_by_dft": {"cubic_cell_side_angstrom": 14.609, "positions_angstrom": {"Se": [[5.172, 2.14, 13.764], [11.185, 12.747, 12.719], [10.888, 14.076, 4.721], [7.621, 12.636, 2.835], [10.103, 1.756, 11.87], [1.258, 3.925, 7.73], [7.078, 3.42, 2.161], [13.77, 10.137, 12.768], [3.508, 4.326, 5.032], [2.723, 8.803, 11.424], [13.028, 3.01, 6.011], [7.216, 6.734, 4.651], [7.571, 11.83, 13.796], [4.639, 10.836, 3.273], [8.172, 3.977, 6.96], [4.969, 3.726, 8.567], [0.886, 14.066, 12.889], [2.538, 9.712, 0.636], [4.552, 0.067, 3.475], [14.241, 4.262, 4.376], [13.023, 14.445, 3.742], [10.97, 9.318, 10.056], [7.578, 0.456, 5.592], [9.316, 0.267, 0.653], [6.18, 11.883, 6.016], [10.258, 4.555, 0.374], [13.855, 7.477, 10.51], [7.688, 8.738, 12.174], [12.669, 1.28, 14.21], [3.595, 6.881, 7.902], [1.527, 9.882, 4.557], [8.122, 13.742, 10.728], [2.316, 0.775, 9.956], [10.581, 11.332, 1.493], [1.562, 1.187, 5.13], [9.242, 5.368, 11.145], [1.486, 6.631, 2.646], [13.687, 9.054, 1.812], [11.226, 7.768, 13.574], [9.052, 10.296, 4.98], [5.366, 5.998, 11.411], [13.637, 14.228, 7.337], [1.8, 1.395, 1.155], [3.929, 12.293, 11.544], [12.586, 9.542, 5.663], [10.419, 1.474, 7.931], [4.201, 10.273, 8.455], [13.619, 7.383, 5.345], [1.341, 12.834, 2.411], [13.598, 1.836, 10.554], [10.582, 7.875, 2.966], [12.559, 4.694, 12.333], [7.219, 7.01, 8.676], [0.817, 6.835, 13.689], [2.393, 12.71, 6.254], [1.553, 3.314, 12.731], [10.256, 6.987, 6.755], [6.737, 5.836, 14.294], [7.838, 10.523, 8.916], [5.155, 14.112, 8.478], [10.303, 4.673, 3.893], [7.539, 8.925, 1.646], [3.522, 4.64, 0.922], [10.111, 2.245, 4.104], [4.483, 13.166, 0.344], [10.755, 12.336, 8.098], [0.912, 11.82, 9.788]], "Si": [[4.222, 12.315, 7.262], [10.587, 5.652, 12.986], [10.757, 0.271, 13.487], [5.641, 3.973, 0.459], [13.958, 0.957, 5.515], [8.974, 10.102, 10.85], [1.456, 3.447, 5.508], [0.934, 1.372, 11.656], [8.33, 7.037, 2.694], [12.232, 2.452, 12.28], [7.46, 6.824, 10.946], [0.978, 8.096, 0.939], [9.288, 9.913, 2.729], [2.017, 13.38, 11.029], [11.399, 14.224, 7.026], [3.052, 14.227, 1.803], [8.967, 5.526, 5.523], [0.23, 8.261, 3.628], [2.436, 10.83, 2.671], [8.568, 12.693, 8.733], [6.973, 13.595, 7.26], [5.252, 5.919, 9.133], [3.043, 2.726, 14.379], [5.355, 12.82, 2.427], [9.06, 12.158, 12.056], [10.578, 8.629, 5.235], [0.581, 8.469, 12.08], [8.795, 12.679, 0.884], [3.347, 4.699, 7.296], [9.105, 2.048, 6.15], [2.881, 10.763, 10.2], [8.25, 5.173, 1.265], [12.328, 8.646, 11.752]]}}, "run_times": ["melt and quench on a learned NEP in LAMMPS, and an anneal on PET-MAD-S 1.6, 6 runs (100 atoms): 668 to 1,056 s each on 4 vCPUs (AMD EPYC, Intel Xeon).", "r²SCAN+rVV10 relaxation in VASP, 6 runs (100 atoms): 309 to 1,628 s each on 16 vCPUs (AMD EPYC, Intel Xeon).", "r²SCAN response to a field in VASP, 4 runs (100 atoms): 985 to 1,423 s each on 16 vCPUs (AMD EPYC, Intel Xeon).", "r²SCAN+rVV10 force constants in VASP, 4 runs (100 atoms): 311 to 837 s each on 16 vCPUs (AMD EPYC, Intel Xeon).", "r²SCAN+rVV10 elastic constants in VASP, 4 runs (100 atoms): 772 to 1,144 s each on 16 vCPUs (Intel Xeon).", "HSE06 levels in VASP, 4 runs (100 atoms): 134 to 323 s each on 16 vCPUs (AMD EPYC, Intel Xeon).", "r²SCAN optical spectrum in VASP, 4 runs (100 atoms): 354 to 508 s each on 16 vCPUs (Intel Xeon).", "r²SCAN+rVV10 elastic constants in VASP, with no result, 2 runs: 882 to 1,124 s each on 16 vCPUs (AMD EPYC, Intel Xeon)."]}